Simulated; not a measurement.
{"formula": "CdInPuBr6", "space_group": "P-31c", "property": "relaxed structure and formation energy", "method": {"name": "r²SCAN+rVV10", "program": "dft", "known_error": "On compounds of Pa to Cm in our tests, with or without rVV10, it missed over 50 measured formation enthalpies by 0.07 to 0.08 eV per atom and 147 volumes by 2.2% on average."}, "notes": ["A learned potential took the relaxation's first steps, and DFT finished it. No distortion of lower symmetry was looked for, except any that an order of spins or orbitals brings, so the crystal may be unstable against one.", "The values with spin–orbit coupling rest on a further run, with no atom moved and the spins started along c. All the others leave it out. With Pa to Cm we haven't tested the coupling's effect on the formation energy against measurement, and it can differ much between functionals and between programs.", "The hull is built from a list of measured and predicted phases of these elements, in the same method. Most of those were relaxed by a learned potential and then loosely by DFT, which in a few left the potential's cell as it was.", "In our tests the cohesive energies of Th to Cm missed by up to 1 eV per atom.", "The density takes Pu's mass number as 244.", "Our list of phases has no other structure of this formula, so none was compared.", "A partly filled 5f shell has several states in r²SCAN, and a calculation can end in one that is up to 0.1 eV per atom above the lowest, with another gap and another ranking of the magnetic orders.", "The moments on plutonium are the spins alone, without the orbital moment, which opposes the spin and is usually as large or larger. The real moments on plutonium, and their order, may be quite different, or they may vanish. With five 5f electrons plutonium's real moment is about 1 μB at most, and with six it is zero, so a larger spin here doesn't mean a larger real moment.", "Plutonium has no stable isotope, so this crystal is radioactive.", "With spin–orbit coupling a gap in r²SCAN+rVV10 is usually too narrow, so it needn't be nearer the real one than the gap without.", "r²SCAN+rVV10 can choose the wrong magnetic order, or give one to a crystal that really has none."], "caution": "Some of these results are doubtful; see the notes after them.", "values": {"formation_energy_eV_per_atom": -1.325, "energy_above_hull_meV_per_atom": 51, "cohesive_energy_eV_per_atom": 3.17, "band_gap_eV": 1.06, "gap_is_direct": false, "least_direct_gap_eV": 1.07, "density_g_per_cm3": 5.01, "volume_Å3_per_atom": 35.02, "magnetic_order": "ferromagnetic", "kind_of_order_is_decided_in_this_method": false, "net_moment_μB_per_formula_unit": 5.0, "formation_energy_with_spin_orbit_eV_per_atom": -1.308, "band_gap_with_spin_orbit_eV": 0.9, "dimensions_of_bonding": 3, "is_polar": false, "nearest_neighbours_Å": {"Cd–Br": 2.78, "Pu–Br": 2.88, "In–Br": 3.22}, "neighbours": {"Cd": "6 Br at 2.78 Å [CdBr₆ octahedron, angles 86 to 96°]", "In": "6 Br at 3.22 Å [InBr₆ octahedron]", "Pu": "6 Br at 2.88 Å [PuBr₆ octahedron, angles 82 to 96°]", "Br": "1 Cd at 2.78 Å, 1 Pu at 2.88 Å and 1 In at 3.22 Å"}, "lowest_mixture_of_other_formulas": [{"formula": "CdInBr3", "space_group": "Pnma", "share_of_atoms": 0.556, "formation_energy_eV_per_atom": -0.927, "structure_is_from": "the Materials Project"}, {"formula": "PuBr3", "space_group": "C2/m", "share_of_atoms": 0.444, "formation_energy_eV_per_atom": -1.936, "structure_is_from": "the Materials Project"}], "energy_above_that_mixture_meV_per_atom": 51}, "structure": {"cell": {"a": 7.287, "c": 13.705}, "sites": [["Cd", "2c", "1/3", "2/3", 0.25], ["In", "2b", 0, 0, 0], ["Pu", "2d", "2/3", "1/3", 0.25], ["Br", "12i", 0.0106, 0.3718, 0.1314]], "relaxed_in": "r²SCAN+rVV10", "before_relaxation": {"source": "a calculated one from the Alexandria database", "space_group": "P-31c", "cell": {"a": 7.404, "c": 14.201}, "sites": [["Cd", "2c", "1/3", "2/3", 0.25], ["In", "2b", 0, 0, 0], ["Pu", "2d", "2/3", "1/3", 0.25], ["Br", "12i", 0.0071, 0.3692, 0.1361]]}}, "notes_on_the_results": {"notes": ["Through its 6 Br, Cd shares edges with 3 Pu, and corners with 6 In. Through its 6 Br, In shares corners with 6 Cd and 6 Pu. Through its 6 Br, Pu shares edges with 3 Cd, and corners with 6 In.", "The formation energy is relative to hcp Cd, fcc In, distorted δ-Pu (not its usual form, antiferromagnetic in r²SCAN+rVV10, unlike the real metal) and solid Br₂.", "The magnetic order is undecided, since the lowest states are too close to rank with confidence. The spins lie 7.3 Å or more apart and hardly couple, so they would be paramagnetic at all but the lowest temperatures.", "A distortion to a lower symmetry strains the crystal by up to 0.4% and shifts atoms by up to 0.03 Å, which is averaged out in the structure that is given.", "The band gap is indirect, from Γ to M. Both edges of the gap belong to the majority spin. The least direct gap within one spin lies at M. r²SCAN puts the filled 5f levels of plutonium too high and the empty ones too low, so the real gap may be much wider than r²SCAN's, as it was by 1.5 to 2 eV in our tests of three dioxides."]}, "run_times": {"relaxation_and_ground_state": ["The learned potential PET-OMat, first guess at the structure, which DFT may not use (18 atoms): 11 s on 4 vCPUs (Intel Xeon).", "r²SCAN+rVV10 single point, 22 runs (spin-polarised): from 30 s (18 atoms, 32 k-points, light settings) to 7.8 min (36 atoms, 32 k-points, light settings) on 16 vCPUs (Intel Xeon), summing to 49 min.", "r²SCAN+rVV10 relaxation, 5 runs (spin-polarised): from 2.0 min (18 atoms, 196 k-points, 2 steps) to 18 min (36 atoms, 8 k-points, 13 steps) on 16 vCPUs (Intel Xeon), summing to 39 min.", "r²SCAN+rVV10 single point with band energies, 3 runs (18 atoms, spin-polarised): from 70 s (12 k-points, bands at 13 k-points) to 2.7 min (60 k-points, bands at 10 k-points) on 16 vCPUs (Intel Xeon), summing to 6.4 min.", "r²SCAN+rVV10+SOC single point with band energies, 2 runs (18 atoms, 12 k-points): 10 min (bands at 13 k-points) and 31 min (with a search for the band edges over many further k-points) on 16 vCPUs (Intel Xeon).", "Together these used 36 vCPU-hours."]}}